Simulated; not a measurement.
{"formula": "Sr6PoSe5", "space_group": "C2/m", "property": "relaxed structure and formation energy", "method": {"name": "r²SCAN+rVV10", "program": "our DFT code", "known_error": "On compounds with a large volume per atom in our tests, it missed measured formation enthalpies by 0.06 eV per atom and volumes by 1.7% on average."}, "notes": ["A learned potential took the relaxation's first steps, and DFT finished it. No distortion of lower symmetry was looked for, except any that an order of spins or orbitals brings, so the crystal may be unstable against one.", "The values with spin–orbit coupling rest on a further run, with no atom moved. All the others leave it out. In our tests on six compounds, our DFT code and VASP differed by 0.01 eV per atom on average in the coupling's effect on the formation energy.", "The hull is built from a list of measured and predicted phases of these elements, in the same method. Most of those were relaxed by a learned potential and then loosely by DFT, which in a few left the potential's cell as it was.", "Without spin–orbit coupling, which lowers free atoms of Tl, Pb, Bi and Po, the cohesive energy is too high.", "The density takes Po's mass number as 209.", "A label such as Sr1 counts that element's sites, in the structure's order.", "Our list of phases has no other structure of this formula, so none was compared.", "Nearly all the compounds of Po from which the hull is built are copies of like elements' compounds, so a missing competing phase is likelier than usual.", "Polonium has no stable isotope, so this crystal is radioactive.", "Without spin–orbit coupling, the gap in r²SCAN+rVV10 of a compound of Pb, Bi or Po can be far wider than the real one, as it is in PbTe and Bi₂Te₃.", "With spin–orbit coupling a gap in r²SCAN+rVV10 is usually too narrow, so it needn't be nearer the real one than the gap without."], "values": {"formation_energy_eV_per_atom": -2.261, "energy_above_hull_meV_per_atom": 23, "cohesive_energy_eV_per_atom": 4.56, "band_gap_eV": 2.33, "gap_is_direct": false, "least_direct_gap_eV": 2.73, "density_g_per_cm3": 4.9, "volume_Å3_per_atom": 31.87, "magnetic_order": "none", "formation_energy_with_spin_orbit_eV_per_atom": -2.241, "band_gap_with_spin_orbit_eV": 1.96, "least_direct_gap_with_spin_orbit_eV": 2.31, "dimensions_of_bonding": 3, "is_polar": false, "nearest_neighbours_Å": {"Sr–Se": 3.06, "Sr–Po": 3.28}, "neighbours": {"Sr1": "5 Se (1 at 3.06 and 4 at 3.16 Å) and 1 Po at 3.29 Å", "Sr2": "5 Se at 3.08 to 3.20 Å and 1 Po at 3.28 Å", "Po": "6 Sr (4 at 3.28 and 2 at 3.29 Å) [octahedron]", "Se1": "6 Sr (2 at 3.06 and 4 at 3.19 Å)", "Se2": "6 Sr (4 at 3.15 and 2 at 3.16 Å)", "Se3": "6 Sr (2 at 3.08, 2 at 3.16 and 2 at 3.20 Å)"}, "lowest_mixture_of_other_formulas": [{"formula": "SrSe", "space_group": "Fm-3m", "share_of_atoms": 0.833, "formation_energy_eV_per_atom": -2.388, "structure_is_from": "the Materials Project"}, {"formula": "SrPo", "space_group": "Fm-3m", "share_of_atoms": 0.167, "formation_energy_eV_per_atom": -1.764}], "energy_above_that_mixture_meV_per_atom": 23}, "structure": {"cell": {"a": 7.771, "b": 13.453, "c": 7.763, "beta": 109.52}, "sites": [["Sr", "4i", 0.2609, 0, 0.7426], ["Sr", "8j", 0.241, 0.3264, 0.7444], ["Po", "2a", 0, 0, 0], ["Se", "2d", 0, 0.5, 0.5], ["Se", "4g", 0, 0.3333, 0], ["Se", "4h", 0, 0.1644, 0.5]], "relaxed_in": "r²SCAN+rVV10", "before_relaxation": {"source": "a guess, made by putting other elements into another crystal's structure, with its cell estimated from like compounds, by learned potentials and a fit to DFT's volumes", "space_group": "C2/m", "cell": {"a": 7.799, "b": 13.506, "c": 7.79, "beta": 109.5}, "sites": [["Sr", "4i", 0.2609, 0, 0.743], ["Sr", "8j", 0.2411, 0.3265, 0.7442], ["Po", "2a", 0, 0, 0], ["Se", "2d", 0, 0.5, 0.5], ["Se", "4g", 0, 0.3333, 0], ["Se", "4h", 0, 0.1644, 0.5]]}}, "notes_on_the_results": {"notes": ["Through its 5 Se, each Sr shares edges with 8 Sr, and corners with 9 Sr (Sr–Se–Sr 94 to 180°). That count leaves out Po.", "The formation energy is relative to fcc Sr (ferromagnetic in r²SCAN+rVV10, unlike the real metal; the moments lower that metal by about 8 meV per Sr atom), simple cubic Po and trigonal Se.", "The relaxed crystal is itself among the listed phases, one built by analogy with a form of Sr₆TeSe₅.", "No moments survive from a start with parallel spins.", "The band gap is indirect, from Γ to the zone-boundary point k = (0.5, 0.5, −0.5). The least direct gap lies at the zone-boundary point k = (0.5, 0.5, −0.5). Here k is in the reciprocal axes of the conventional cell."]}, "run_times": {"relaxation_and_ground_state": ["The learned potential PET-MAD, first guess at the structure, which DFT may not use (12 atoms): 9 s on 4 vCPUs (Intel Xeon).", "Our DFT code, r²SCAN+rVV10 single point, 2 runs (12 atoms, 3×3×3 k-mesh): 27 s and 71 s (spin-polarised) on 4 vCPUs (Intel Xeon).", "Our DFT code, r²SCAN+rVV10 single point (12 atoms, 5×5×5 k-mesh): 23 s on 16 vCPUs (Intel Xeon).", "Our DFT code, r²SCAN+rVV10 relaxation (12 atoms, 3×3×3 k-mesh, 4 steps): 21 s on 16 vCPUs (Intel Xeon).", "Our DFT code, r²SCAN+rVV10 single point with band energies, 2 runs (12 atoms, 3×3×3 k-mesh): 9 s (bands at 81 k-points) and 20 s (bands at 45 k-points) on 16 vCPUs.", "Our DFT code, r²SCAN+rVV10 single point with band energies (12 atoms, 3×3×3 k-mesh, bands at 11 k-points): 31 s on 4 vCPUs (Intel Xeon).", "Our DFT code, r²SCAN+rVV10+SOC single point with band energies, 2 runs (12 atoms, 3×3×3 k-mesh): 69 s (bands at 11 k-points) and 13 min (with a search for the band edges over many further k-points) on 16 vCPUs (Intel Xeon).", "Together these used 4.2 vCPU-hours."]}}